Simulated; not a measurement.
{"formula": "Ba4MgSi2N6", "space_group": "Fddd", "property": "point defect", "of": {"defect": "Li on Mg's site"}, "method": {"name": "DD-RSH-CAM supercell at one k-point, with the atoms held where r²SCAN left them after a search in PBEsol, and corrected for its size", "program": "VASP 6.6.1, with our DFT code for the band gap and the permittivities, and pydefect 0.10.1 for the correction", "known_error": "Four deep acceptors' levels were 0.4 to 1.2 eV deeper than measured."}, "notes": ["Charges from +3 to −1 were calculated, in a supercell of 78 atoms whose images lie 11.4 Å apart. There, at one mean-value k-point, away from Γ, VASP relaxed 14 defect structures with PBEsol, and then, with r²SCAN, the best at each charge that the defect held. A relaxation stops, often at its first step in the second functional, once it is predicted to gain under 4 meV more in the first or 8 meV in the second, and that gain is counted. One that runs out of steps may have up to 50 meV left. The size correction (after Kumagai and Oba) uses a static permittivity of 19 to 26 by axis.", "This Li has no valence electron left to give once the defect's charge is −1, so at +1 the further holes are on the host's atoms. Only the nearest neighbours are listed, so longer bonds may be left out.", "The remaining notes are on the crystal's structure and ground state.", "The gap in r²SCAN is typically 20 to 30% too narrow, by our tests."], "caution": "Some of these results are doubtful; see the notes after them.", "values": {"host_band_gap_eV": 3.05, "stable_charges": null, "transition_levels": [{"charges": "+1/-1", "above_valence_band_eV": null, "below_conduction_band_eV": null}]}, "structure": {"origin_choice": 2, "cell": {"a": 7.89, "b": 11.363, "c": 20.414}, "sites": [["Ba", "16g", 0.125, 0.125, 0.2938], ["Ba", "16g", 0.125, 0.125, 0.4749], ["Mg", "8a", 0.125, 0.125, 0.125], ["Si", "16e", 0.4671, 0.125, 0.125], ["N", "16f", 0.125, 0.5099, 0.125], ["N", "32h", 0.0855, 0.3705, 0.4431]], "relaxed_in": "r²SCAN", "starting_structure": "a calculated one from the Materials Project"}, "ground_state": {"method": "r²SCAN", "program": "our DFT code", "energy_above_hull_meV_per_atom": 0, "magnetic_order": "none"}, "notes_on_the_results": {"notes": ["VASP then ran DD-RSH-CAM on two of the defect's structures and on the perfect cell, with the atoms held. Those are the states that were stable in r²SCAN or might become so, and the hybrid hasn't tested any other charge. The valence-band top is the perfect cell's highest level, moved by r²SCAN's step from its k-point to the true top, and the gap of 3.1 eV is DD-RSH-CAM's by our DFT code. DD-RSH-CAM's share of exact exchange falls from 100% at short range to 18% at long range, which is the inverse of the crystal's electronic permittivity, and is half way between at 0.4 Å.", "As the Fermi level rises through the gap, the defect's charge seems to go from +1 to −1. (+1/−1) isn't settled: at a charge of 0, the search for a trapped hole found only one that has at most a quarter of its orbital on any one atom, and whose depth this method can't give. Such a carrier can still be a small polaron that one atom shares with its neighbours. By r²SCAN or r²SCAN+rVV10, with the self-interaction taken out, most that we examined had over two thirds of their orbital on seven atoms. Whatever that state's energy, the charges +1 and −1 cross 0.62 eV above the valence-band top and 2.43 eV below the conduction-band bottom, so the acceptor level is at least that deep. The charge of +1 may not be stable at all, since the state at a charge of 0 may lie lower.", "Counting from the valence-band top, the study from r²SCAN's energies, in HSE06's gap of 2.6 eV, has (+1/−1) unsettled at 0.26 eV. Not all of that study's levels are settled.", "At a charge of −1, it has 4 N at 2.25 Å and 2 Si at 2.71 Å, where Mg had 4 N at 2.17 Å and 2 Si at 2.70 Å. At a charge of +1, it has 4 N at 2.01 to 2.05 Å, where Mg had 4 N at 2.17 Å, and lies 0.3 Å off the site."]}, "run_times": {"this_property": ["Our DFT code, r²SCAN DFPT permittivity and Born charges with their ground state (26 atoms, 45 k-points, further k-points of its own for the field's response): 27 s on 16 vCPUs (AMD EPYC).", "Our DFT code, RPA@r²SCAN dielectric matrix at one q-point with its ground state (26 atoms, 2 k-points, 1,909 empty bands, 150 eV screening cutoff): 80 s on 16 vCPUs (AMD EPYC).", "Our DFT code, DD-RSH-CAM single point (26 atoms, 24 k-points): 2.5 min on 16 vCPUs (AMD EPYC).", "Our DFT code, DD-RSH-CAM's screened stand-in single point with band energies (26 atoms, 24 k-points, bands at 3 k-points): 3.7 min on 16 vCPUs (AMD EPYC).", "Our DFT code, r²SCAN single point (26 atoms, 24 k-points): 19 s on 4 vCPUs (AMD EPYC).", "Our DFT code, HSE06 single point with band energies (26 atoms, 24 k-points, bands at 3 k-points): 3.1 min on 16 vCPUs (AMD EPYC).", "Our DFT code, r²SCAN single point with band energies (26 atoms, 63 k-points, bands at 4 k-points): 8 s on 16 vCPUs (AMD EPYC).", "Our DFT code, r²SCAN DFPT Γ-point phonons, permittivity and Born charges with their ground state (26 atoms, 45 k-points, further k-points of its own for the field's response): 74 s on 16 vCPUs (AMD EPYC).", "pydefect, finite-size charge corrections, 19 runs: 2 to 6 s each on 4 vCPUs (AMD EPYC), summing to 53 s.", "Its runs, timed or not, include those on the perfect crystal, and the semilocal search for the defect's structures."]}}